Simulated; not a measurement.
{"formula": "Pr2ZnMnO6", "space_group": "C2/m", "property": "Bader charges", "method": {"name": "r²SCAN+U (U = 1.7 eV on Mn), with Bader's analysis of the density", "program": "our DFT code", "known_error": "In our tests on ten compounds of lanthanides with 4f in the core, our DFT code's charge on the lanthanide was 0.03 to 0.08 e higher than VASP's, and no other element's differed by more."}, "notes": ["A Bader charge is not an oxidation state: in a salt it's usually smaller, and in an alloy it also counts how the atoms share the space.", "Our own script averages the atoms' charges, and gives any maximum of the density on a bond between two like atoms of a non-metal or metalloid to those atoms.", "The remaining notes are on the crystal's structure and ground state.", "Pr is calculated as trivalent, with its 4f electrons held in the core, so their moment and levels are left out. Its PAW file is pslibrary's, regenerated with an added f projector that was set by agreement with VASP.", "Pr's filled 4f level can really lie above the anions' bands, and narrow the gap greatly.", "In our tests on oxides, the gap in r²SCAN with a U missed measured ones by 0.5 eV on average, and was about as often too wide as too narrow.", "r²SCAN+U can choose the wrong magnetic order, or give one to a crystal that really has none."], "structure": {"cell": {"a": 9.484, "b": 5.423, "c": 5.542, "beta": 125.13}, "sites": [["Pr", "4i", 0.2493, 0, 0.7403], ["Zn", "2a", 0, 0, 0], ["Mn", "2d", 0, 0.5, 0.5], ["O", "4i", 0.2615, 0, 0.1811], ["O", "8j", 0.0453, 0.2569, 0.307]], "relaxed_in": "r²SCAN+U (U = 1.7 eV on Mn)", "starting_structure": "a calculated one from the Open Quantum Materials Database"}, "values": {"mean_charges_e": {"Pr": 2.22, "Zn": 1.39, "Mn": 1.98, "O": -1.3}, "mean_basin_volumes_Å3": {"Pr": 16.4, "Zn": 7.9, "Mn": 6.5, "O": 11.6}}, "ground_state": {"method": "r²SCAN+U", "program": "our DFT code", "energy_above_hull_meV_per_atom": 0, "magnetic_order_without_4f_moments": "antiferromagnetic"}, "run_times": {"this_property": ["Our DFT code, r²SCAN+U single point with Bader charges (20 atoms, 192 k-points, spin-polarised): 28 s on 16 vCPUs (AMD EPYC)."]}}